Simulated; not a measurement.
{"formula": "Bi4Ge3O12", "space_group": "I-43d", "property": "shifts of the vibrations at Γ with pressure", "method": {"name": "harmonic modes at Γ, from force constants by perturbation theory in r²SCAN, in cells with 2% less and more volume, with the shape and atoms relaxed", "program": "The DFT code, with our own scripts for the modes and their slopes", "known_error": "In our tests on 14 insulators without moments, half of 62 measured slopes, all under 10 cm⁻¹ per GPa, were met within 0.4, and nine in ten within 1.1."}, "notes": ["A Grüneisen parameter is −d ln ν/d ln V, and a slope is that times the frequency over the bulk modulus, both at zero pressure and 0 K.", "In our tests, two codes' Grüneisen parameters differed by up to 0.15 for lines above 170 cm⁻¹, and mostly by up to 0.4 for those from 90 to 150, and none under 90 was compared. For a line near 90 cm⁻¹ that pressure softens fast, they were −5.9 and −4.4.", "Polar modes are taken at their transverse frequencies.", "The vibrations are calculated without spin–orbit coupling, which can shift them with such heavy atoms.", "The remaining notes are on the crystal's structure and ground state.", "With spin–orbit coupling a gap in r²SCAN is usually too narrow, so it needn't be nearer the real one than the gap without."], "caution": "The crystal's structure or ground state is in some doubt; see the notes after the results.", "structure": {"cell": {"a": 10.543}, "sites": [["Bi", "16c", 0.0865, 0.0865, 0.0865], ["Ge", "12a", 0.375, 0, 0.25], ["O", "48e", 0.0383, 0.1237, 0.6804]], "relaxed_in": "r²SCAN", "starting_structure": "a measured one from the Crystallography Open Database"}, "values": {"highest_mode_slope_cm-1_per_GPa": 4.5, "highest_mode_gruneisen_parameter": 0.31, "least_gruneisen_parameter_of_modes_from_50_cm-1": -0.8, "modes": [{"frequency_cm-1": 50, "symmetry": "T1", "allowed_in": "neither Raman nor infrared", "gruneisen_parameter": 1.0, "slope_cm-1_per_GPa": 0.9, "kinetic_energy_and_motion": "Bi 79%, O 16%"}, {"frequency_cm-1": 64, "symmetry": "T2", "allowed_in": "Raman and infrared", "gruneisen_parameter": 2.0, "slope_cm-1_per_GPa": 2.2, "kinetic_energy_and_motion": "Bi 86%"}, {"frequency_cm-1": 71, "symmetry": "A2", "allowed_in": "neither Raman nor infrared", "gruneisen_parameter": 1.2, "slope_cm-1_per_GPa": 1.4, "kinetic_energy_and_motion": "Bi 80%"}, {"frequency_cm-1": 78, "symmetry": "T1", "allowed_in": "neither Raman nor infrared", "gruneisen_parameter": -0.8, "slope_cm-1_per_GPa": -1.1, "kinetic_energy_and_motion": "Bi 74%, O 22%"}, {"frequency_cm-1": 90, "symmetry": "A1", "allowed_in": "Raman", "gruneisen_parameter": 0.2, "slope_cm-1_per_GPa": 0.2, "kinetic_energy_and_motion": "Bi 83%, O 17%"}, {"frequency_cm-1": 91, "symmetry": "E", "allowed_in": "Raman", "gruneisen_parameter": 1.3, "slope_cm-1_per_GPa": 2.0, "kinetic_energy_and_motion": "Bi 78%"}, {"frequency_cm-1": 95, "symmetry": "T1", "allowed_in": "neither Raman nor infrared", "gruneisen_parameter": 0.2, "slope_cm-1_per_GPa": 0.3, "kinetic_energy_and_motion": "Bi 61%, O 32%"}, {"frequency_cm-1": 98, "symmetry": "T2", "allowed_in": "Raman and infrared", "gruneisen_parameter": 0.9, "slope_cm-1_per_GPa": 1.6, "kinetic_energy_and_motion": "Bi 85%"}, {"frequency_cm-1": 120, "symmetry": "T1", "allowed_in": "neither Raman nor infrared", "gruneisen_parameter": -0.4, "slope_cm-1_per_GPa": -0.8, "kinetic_energy_and_motion": "O 65%, Bi 23%"}, {"frequency_cm-1": 125, "symmetry": "E", "allowed_in": "Raman", "gruneisen_parameter": 1.5, "slope_cm-1_per_GPa": 3.2, "kinetic_energy_and_motion": "O 50%, Bi 46%"}, {"frequency_cm-1": 127, "symmetry": "T2", "allowed_in": "Raman and infrared", "gruneisen_parameter": 0.8, "slope_cm-1_per_GPa": 1.8, "kinetic_energy_and_motion": "O 58%, Ge 32%; shifts GeO₄ groups"}, {"frequency_cm-1": 142, "symmetry": "E", "allowed_in": "Raman", "gruneisen_parameter": 0.1, "slope_cm-1_per_GPa": 0.3, "kinetic_energy_and_motion": "Bi 55%, O 45%"}, {"frequency_cm-1": 147, "symmetry": "T1", "allowed_in": "neither Raman nor infrared", "gruneisen_parameter": 0.7, "slope_cm-1_per_GPa": 1.8, "kinetic_energy_and_motion": "O 57%, Ge 23%, Bi 20%; shifts GeO₄ groups"}, {"frequency_cm-1": 148, "symmetry": "T2", "allowed_in": "Raman and infrared", "gruneisen_parameter": 1.4, "slope_cm-1_per_GPa": 3.7, "kinetic_energy_and_motion": "O 42%, Ge 31%, Bi 27%; shifts GeO₄ groups"}, {"frequency_cm-1": 163, "symmetry": "T1", "allowed_in": "neither Raman nor infrared", "gruneisen_parameter": 0.5, "slope_cm-1_per_GPa": 1.4, "kinetic_energy_and_motion": "O 48%, Ge 30%, Bi 23%"}, {"frequency_cm-1": 180, "symmetry": "T2", "allowed_in": "Raman and infrared", "gruneisen_parameter": -0.09, "slope_cm-1_per_GPa": -0.3, "kinetic_energy_and_motion": "O 67%, Ge 28%"}, {"frequency_cm-1": 200, "symmetry": "A1", "allowed_in": "Raman", "gruneisen_parameter": -0.1, "slope_cm-1_per_GPa": -0.3, "kinetic_energy_and_motion": "O 84%, Bi 16%; turns GeO₄ groups"}, {"frequency_cm-1": 214, "symmetry": "T1", "allowed_in": "neither Raman nor infrared", "gruneisen_parameter": 1.99, "slope_cm-1_per_GPa": 7.4, "kinetic_energy_and_motion": "O 61%, Ge 37%; stretches Bi–O"}, {"frequency_cm-1": 233, "symmetry": "A2", "allowed_in": "neither Raman nor infrared", "gruneisen_parameter": -0.25, "slope_cm-1_per_GPa": -1.0, "kinetic_energy_and_motion": "Ge 60%, O 28%; shifts GeO₄ groups"}, {"frequency_cm-1": 238, "symmetry": "T2", "allowed_in": "Raman and infrared", "gruneisen_parameter": 0.33, "slope_cm-1_per_GPa": 1.4, "kinetic_energy_and_motion": "O 63%, Ge 31%"}, {"frequency_cm-1": 243, "symmetry": "E", "allowed_in": "Raman", "gruneisen_parameter": -0.18, "slope_cm-1_per_GPa": -0.7, "kinetic_energy_and_motion": "Ge 66%, O 21%; shifts GeO₄ groups"}, {"frequency_cm-1": 253, "symmetry": "T1", "allowed_in": "neither Raman nor infrared", "gruneisen_parameter": 0.76, "slope_cm-1_per_GPa": 3.4, "kinetic_energy_and_motion": "O 90%; turns GeO₄ groups"}, {"frequency_cm-1": 264, "symmetry": "T2", "allowed_in": "Raman and infrared", "gruneisen_parameter": 0.34, "slope_cm-1_per_GPa": 1.6, "kinetic_energy_and_motion": "O 67%, Ge 30%; bends GeO₄ groups"}, {"frequency_cm-1": 265, "symmetry": "E", "allowed_in": "Raman", "gruneisen_parameter": 0.21, "slope_cm-1_per_GPa": 1.0, "kinetic_energy_and_motion": "O 90%; bends GeO₄ groups"}, {"frequency_cm-1": 281, "symmetry": "T2", "allowed_in": "Raman and infrared", "gruneisen_parameter": 0.66, "slope_cm-1_per_GPa": 3.2, "kinetic_energy_and_motion": "O 86%"}, {"frequency_cm-1": 294, "symmetry": "A2", "allowed_in": "neither Raman nor infrared", "gruneisen_parameter": 0.4, "slope_cm-1_per_GPa": 2.0, "kinetic_energy_and_motion": "O 87%; bends GeO₄ groups"}, {"frequency_cm-1": 357, "symmetry": "A1", "allowed_in": "Raman", "gruneisen_parameter": 1.03, "slope_cm-1_per_GPa": 6.4, "kinetic_energy_and_motion": "O 100%; bends GeO₄ groups"}, {"frequency_cm-1": 359, "symmetry": "T2", "allowed_in": "Raman and infrared", "gruneisen_parameter": 0.1, "slope_cm-1_per_GPa": 0.6, "kinetic_energy_and_motion": "O 70%, Ge 28%; bends GeO₄ groups"}, {"frequency_cm-1": 364, "symmetry": "T1", "allowed_in": "neither Raman nor infrared", "gruneisen_parameter": 0.13, "slope_cm-1_per_GPa": 0.8, "kinetic_energy_and_motion": "O 89%; bends GeO₄ groups"}, {"frequency_cm-1": 378, "symmetry": "A2", "allowed_in": "neither Raman nor infrared", "gruneisen_parameter": 0.9, "slope_cm-1_per_GPa": 5.9, "kinetic_energy_and_motion": "O 93%; bends GeO₄ groups"}, {"frequency_cm-1": 390, "symmetry": "T2", "allowed_in": "Raman and infrared", "gruneisen_parameter": 0.24, "slope_cm-1_per_GPa": 1.7, "kinetic_energy_and_motion": "O 73%, Ge 24%; bends GeO₄ groups"}, {"frequency_cm-1": 391, "symmetry": "T1", "allowed_in": "neither Raman nor infrared", "gruneisen_parameter": 0.26, "slope_cm-1_per_GPa": 1.8, "kinetic_energy_and_motion": "O 72%, Ge 25%; bends GeO₄ groups"}, {"frequency_cm-1": 398, "symmetry": "E", "allowed_in": "Raman", "gruneisen_parameter": 0.67, "slope_cm-1_per_GPa": 4.6, "kinetic_energy_and_motion": "O 99%; bends GeO₄ groups"}, {"frequency_cm-1": 403, "symmetry": "E", "allowed_in": "Raman", "gruneisen_parameter": 0.61, "slope_cm-1_per_GPa": 4.3, "kinetic_energy_and_motion": "O 95%; bends GeO₄ groups"}, {"frequency_cm-1": 443, "symmetry": "T2", "allowed_in": "Raman and infrared", "gruneisen_parameter": 0.71, "slope_cm-1_per_GPa": 5.5, "kinetic_energy_and_motion": "O 88%; bends GeO₄ groups"}, {"frequency_cm-1": 449, "symmetry": "T1", "allowed_in": "neither Raman nor infrared", "gruneisen_parameter": 0.58, "slope_cm-1_per_GPa": 4.5, "kinetic_energy_and_motion": "O 79%, Ge 17%; bends GeO₄ groups"}, {"frequency_cm-1": 695, "symmetry": "T2", "allowed_in": "Raman and infrared", "gruneisen_parameter": 0.35, "slope_cm-1_per_GPa": 4.3, "kinetic_energy_and_motion": "O 86%; stretches Ge–O antisymmetrically"}, {"frequency_cm-1": 717, "symmetry": "E", "allowed_in": "Raman", "gruneisen_parameter": 0.55, "slope_cm-1_per_GPa": 6.9, "kinetic_energy_and_motion": "O 88%; stretches Ge–O antisymmetrically"}, {"frequency_cm-1": 727, "symmetry": "T1", "allowed_in": "neither Raman nor infrared", "gruneisen_parameter": 0.46, "slope_cm-1_per_GPa": 5.9, "kinetic_energy_and_motion": "O 86%; stretches Ge–O antisymmetrically"}, {"frequency_cm-1": 727, "symmetry": "T2", "allowed_in": "Raman and infrared", "gruneisen_parameter": 0.47, "slope_cm-1_per_GPa": 5.9, "kinetic_energy_and_motion": "O 86%; stretches Ge–O antisymmetrically"}, {"frequency_cm-1": 769, "symmetry": "T1", "allowed_in": "neither Raman nor infrared", "gruneisen_parameter": 0.44, "slope_cm-1_per_GPa": 6.0, "kinetic_energy_and_motion": "O 87%; stretches Ge–O antisymmetrically"}, {"frequency_cm-1": 779, "symmetry": "T2", "allowed_in": "Raman and infrared", "gruneisen_parameter": 0.42, "slope_cm-1_per_GPa": 5.6, "kinetic_energy_and_motion": "O 85%; stretches Ge–O antisymmetrically"}, {"frequency_cm-1": 797, "symmetry": "A2", "allowed_in": "neither Raman nor infrared", "gruneisen_parameter": 0.24, "slope_cm-1_per_GPa": 3.4, "kinetic_energy_and_motion": "O 86%; stretches Ge–O antisymmetrically"}, {"frequency_cm-1": 805, "symmetry": "A1", "allowed_in": "Raman", "gruneisen_parameter": 0.27, "slope_cm-1_per_GPa": 3.8, "kinetic_energy_and_motion": "O 100%; stretches Ge–O symmetrically"}, {"frequency_cm-1": 806, "symmetry": "T1", "allowed_in": "neither Raman nor infrared", "gruneisen_parameter": 0.22, "slope_cm-1_per_GPa": 3.1, "kinetic_energy_and_motion": "O 99%; stretches Ge–O symmetrically"}, {"frequency_cm-1": 814, "symmetry": "E", "allowed_in": "Raman", "gruneisen_parameter": 0.31, "slope_cm-1_per_GPa": 4.5, "kinetic_energy_and_motion": "O 99%; stretches Ge–O symmetrically"}], "bulk_modulus_GPa": 58}, "measured": ["The measured highest Raman-active phonon that isn't an LO mode is 816 cm⁻¹, at room temperature, by Raman scattering, on a single crystal (Pylypets et al., arXiv:2410.20983, 2024).", "A measured frequency includes anharmonicity, which a harmonic one leaves out, and a mode that the measurement doesn't see can lie higher."], "ground_state": {"method": "r²SCAN", "program": "dft", "energy_above_hull_meV_per_atom": 0, "magnetic_order": "none"}, "notes_on_the_results": {"notes": ["A separate calculation of its harmonic spectrum, by frozen waves, found no imaginary mode at its own wavevectors.", "The remaining notes are on the crystal's structure and ground state.", "The ground state's band edges weren't searched for again with spin–orbit coupling, so its gap with that may be too wide.", "Without spin–orbit coupling, a wide gap in r²SCAN of an oxide of Bi is typically within about 10% of the measured edge of absorption."]}, "run_times": {"this_property": ["r²SCAN relaxation in a fixed cell, 3 runs (38 atoms, 4×4×4 k-mesh): from 16 s (1 step) to 48 s (5 steps) on 16 vCPUs (AMD EPYC), summing to 1.9 min.", "r²SCAN DFPT Γ-point phonons with their ground state, 3 runs (38 atoms, 3×3×3 k-mesh): 96 s to 1.8 min each on 16 vCPUs (AMD EPYC), summing to 5.0 min.", "Together these used 1.8 vCPU-hours."]}}